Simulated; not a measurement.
{"formula": "MgTaV2O6", "space_group": "P1", "property": "surface energy and band edges", "of": {"face": "(0 1 0)", "terminations": ["2 O, with MgTa at 0.35 Å beneath it as cut", "O, with O at 0.14 Å and 2 V at 0.51 Å beneath it as cut"]}, "method": {"name": "r²SCAN+U (U = 1 eV on V) on a slab", "program": "dft"}, "notes": ["The cut breaks 7.1 V–O (2.08 to 2.09 Å), 3.5 Mg–O (2.01 Å) and 3.5 Ta–O (1.95 Å) bonds per nm², for the two new faces together.", "The slab's two sides differ, so its energy and stress are their means, and any pair of numbers is in the order of the terminations.", "The slab is bare and stoichiometric. A learned potential (PET-OMat) chose its cut and starting positions, from which r²SCAN+U relaxed it, with its middle held.", "The values leave out spin–orbit coupling.", "The remaining notes are on the crystal's structure and ground state.", "In our tests on oxides, the gap in r²SCAN with a U missed measured ones by 0.5 eV on average, and was about as often too wide as too narrow.", "r²SCAN+U can choose the wrong magnetic order, or give one to a crystal that really has none.", "With a U, an order of the d orbitals can distort a crystal far more than it really does."], "caution": "Some of these results are doubtful; see the notes after them.", "values": {"mean_surface_energy_J_per_m2": null, "ionisation_energy_eV": null, "electron_affinity_eV": null}, "structure": {"cell": {"a": 5.128, "b": 5.149, "c": 5.522, "alpha": 62.7, "beta": 89.69, "gamma": 60.25}, "sites": [["Mg", "1a", 0, 0, 0], ["Ta", "1a", 0.502, 0.9885, 0.5125], ["V", "1a", 0.2045, 0.5867, 0.6146], ["V", "1a", 0.7043, 0.5929, 0.1075], ["O", "1a", 0.121, 0.0919, 0.3179], ["O", "1a", 0.3077, 0.0791, 0.8108], ["O", "1a", 0.4287, 0.455, 0.3192], ["O", "1a", 0.6128, 0.4913, 0.8163], ["O", "1a", 0.7902, 0.785, 0.3194], ["O", "1a", 0.897, 0.7876, 0.8185]], "relaxed_in": "r²SCAN+U (U = 1 eV on V)", "starting_structure": "a calculated one from the Alexandria database", "slab": {"atoms": 100, "thickness_A": 19.0, "surface_cell": {"a": 5.52, "b": 10.26, "gamma": 90.3}}}, "ground_state": {"method": "r²SCAN+U", "program": "dft", "energy_above_hull_meV_per_atom": 32, "magnetic_order": "antiferromagnetic"}, "notes_on_the_results": {"notes": ["Those differ slightly, which adds to the error of any difference between the runs, and can by itself fail a check.", "The slab, or the cell that it's set against, may not have kept the crystal's state of spins and orbitals, since the slab has under a quarter of that cell's gap. So its figures are unreliable, and none is given as a value.", "In the slab's middle, the orbitals that have a U started from the crystal's own filling. Near its faces they went on from a thinner slab's, which had started from that too. The free atoms were slightly shaken. Some or all of the outer V ions ended in another filling than the crystal's. The outer ions' other fillings weren't searched, and one may lie lower.", "The remaining notes are on the crystal's structure and ground state.", "The crystal's relaxation began in space group R3 with 10 atoms in the primitive cell, and didn't keep that symmetry.", "Against the structure on which the magnetic orders were first compared, the lowest one's relaxation strains the crystal by up to 1.1%."], "on_the_method": {"known_error": "None applies, since it gives no value."}}, "run_times": {"this_property": ["The learned potential PET-OMat, first guess at the structure, which DFT may not use (20 atoms): 10 s on 4 vCPUs (Intel Xeon).", "The learned potential PET-OMat, screening and relaxations of candidate slabs, 4 runs: from 75 s (at most 96 atoms, 1 face) to 4.7 min (at most 96 atoms, 13 faces) on 16 vCPUs, summing to 12 min.", "r²SCAN+U single point, with its SCF unconverged, 2 runs (24 k-points, spin-polarised, cell with vacuum): 81 min (100 atoms) and 3.2 h (120 atoms) on 32 vCPUs (Intel Xeon).", "r²SCAN+U single point, with its SCF unconverged (60 atoms, 36 k-points, spin-polarised, cell with vacuum): 53 min on 16 vCPUs (AMD EPYC).", "r²SCAN+U single point, out of memory, 3 runs (spin-polarised, cell with vacuum): from 12 s (100 atoms, 24 k-points) to 21 s (120 atoms, 24 k-points) on 32 vCPUs (Intel Xeon), summing to 51 s.", "r²SCAN+U single point, 2 runs (24 k-points, spin-polarised, cell with vacuum): 39 min (100 atoms) and 2.2 h (120 atoms) on 32 vCPUs (Intel Xeon).", "r²SCAN+U single point, 11 runs (spin-polarised): from 22 s (20 atoms, 192 k-points) to 50 min (100 atoms, 60 k-points, cell with vacuum) on 16 vCPUs, summing to 99 min.", "r²SCAN+U single point, 2 runs (120 atoms, 60 k-points, spin-polarised, cell with vacuum): 7.4 to 60 min each on 32 vCPUs (AMD EPYC).", "r²SCAN+U single point, unfinished (60 atoms, 36 k-points, spin-polarised, cell with vacuum): 5.0 h on 32 vCPUs (Intel Xeon).", "r²SCAN+U relaxation in a fixed cell, 9 runs (spin-polarised): from 49 s (20 atoms, 162 k-points, 6 steps) to 30 min (100 atoms, 28 k-points, cell with vacuum, 17 steps) on 16 vCPUs, summing to 1.9 h.", "r²SCAN+U relaxation in a fixed cell (120 atoms, 28 k-points, spin-polarised, cell with vacuum, 13 steps): 52 min on 32 vCPUs (Intel Xeon).", "r²SCAN+U single point with band energies, 2 runs (spin-polarised): 19 s (20 atoms, 108 k-points, bands at 1 k-point) and 12 min (100 atoms, 60 k-points, bands at 22 k-points, cell with vacuum) on 16 vCPUs (AMD EPYC).", "r²SCAN+U single point with band energies (20 atoms, 32 k-points, bands at 1 k-point, spin-polarised): 24 s on 4 vCPUs (Intel Xeon).", "HSE06 single point with band energies (20 atoms, 32 k-points, bands at 2 k-points, spin-polarised): 60 s on 16 vCPUs (AMD EPYC).", "HSE06 single point, unfinished (60 atoms, 8 k-points, spin-polarised, cell with vacuum): 20 h on 16 vCPUs (AMD EPYC).", "Together these used 858 vCPU-hours.", "These runs were for 4 cuts of its faces together."]}}